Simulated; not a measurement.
{"formula": "CuZn2InSe4", "space_group": "I-42m", "property": "point defect", "of": {"defect": "Cu vacancy"}, "method": {"name": "DD-RSH-CAM supercell at one k-point, with the atoms held where r²SCAN left them after a search in PBEsol, and corrected for its size", "program": "VASP 6.6.1, with our DFT code for the band gap and the permittivities, our DFT code for the step to the valence-band top, and pydefect 0.10.1 for the correction", "known_error": "This sort of defect wasn't checked systematically, but donors' levels deeper than 0.1 eV were 0.4 eV from measured ones on average, and anion vacancies' 0.2 eV. Any check of this hybrid's levels against measurement, here or in the notes, used r²SCAN's step from the supercell's highest filled level to the valence-band top. None was repeated with the hybrid's own step, which is used here. That step is calculated in our DFT code, and is taken to be the same in VASP."}, "notes": ["Charges from +1 to −1 were calculated, in a supercell of 48 atoms whose images lie 10.7 Å apart. There, at one mean-value k-point, away from Γ, VASP relaxed six defect structures with PBEsol, and then, with r²SCAN, the best at each charge that the defect held. A relaxation stops, often at its first step in the second functional, once it is predicted to gain under 4 meV more in the first or 8 meV in the second, and that gain is counted. One that runs out of steps may have up to 50 meV left. The size correction (after Kumagai and Oba) uses a static permittivity of 11.0 to 11.2 by axis.", "The remaining notes are on the crystal's structure and ground state.", "r²SCAN puts Cu's and Ag's filled d levels too high, so such a compound's gap is typically 0.6 to 1.1 eV too narrow, and can close."], "values": {"host_band_gap_eV": 2.0, "stable_charges": [0, -1], "transition_levels": [{"charges": "0/-1", "above_valence_band_eV": 0.71, "below_conduction_band_eV": 1.3}]}, "structure": {"cell": {"a": 5.735, "c": 11.497}, "sites": [["Cu", "2a", 0, 0, 0], ["Zn", "4d", 0, 0.5, 0.25], ["In", "2b", 0, 0, 0.5], ["Se", "8i", 0.2356, 0.2356, 0.1284]], "relaxed_in": "r²SCAN", "starting_structure": "a calculated one from the Materials Project"}, "ground_state": {"method": "r²SCAN", "program": "our DFT code", "energy_above_hull_meV_per_atom": 5, "magnetic_order": "none"}, "notes_on_the_results": {"notes": ["VASP then ran DD-RSH-CAM on two of the defect's structures and on the perfect cell, with the atoms held. Those are the states that were stable in r²SCAN or might become so, and the hybrid hasn't tested any other charge. The valence-band top is the perfect cell's highest level, moved by DD-RSH-CAM's own step from its k-point to the true top, and the gap of 2.0 eV is DD-RSH-CAM's by our DFT code. The step from the perfect cell's highest filled level to the valence-band top is 0.32 eV, by two DD-RSH-CAM runs in our DFT code on r²SCAN's structures: the perfect supercell at its one k-point, and the crystal's own cell on a k-mesh. Having only one k-point shifts that level, usually downwards through the exact exchange, and counting the step from it cancels that error. DD-RSH-CAM's share of exact exchange falls from 100% at short range to 12% at long range, which is the inverse of the crystal's electronic permittivity, and is half way between at 0.4 Å. In our tests DD-RSH-CAM gives Cu₂O its measured gap, but makes those of CuCl, CuBr and CuI 0.5 to 0.8 eV too wide.", "As the Fermi level rises through the gap, the defect's charge goes from 0 to −1. (0/−1) lies 0.71 eV above the valence-band top and 1.30 eV below the conduction-band bottom. No positive state was found to be stable in the gap.", "Counting from the valence-band top, the study from r²SCAN's energies, in HSE06's gap of 1.4 eV, has (0/−1) shallow, about 0.064 eV from the valence-band top by a hydrogen-like model.", "At a charge of −1, its 4 nearest Se (at first 2.41 Å away) move about 0.1 Å inwards. At a charge of 0, with one unpaired electron and 91% of the atoms' spin on one Cu, its 4 nearest Se (at first 2.41 Å away) move about 0.1 Å inwards."]}, "run_times": {"this_property": ["Our DFT code, r²SCAN DFPT permittivity and Born charges with their ground state (8 atoms, 200 k-points, further k-points of its own for the field's response): 38 s on 16 vCPUs (AMD EPYC).", "Our DFT code, RPA@r²SCAN dielectric matrix at one q-point with its ground state (8 atoms, 4 k-points, 789 empty bands, 150 eV screening cutoff): 15 s on 16 vCPUs (AMD EPYC).", "Our DFT code, DD-RSH-CAM single point (8 atoms, 75 k-points): 46 s on 16 vCPUs (AMD EPYC).", "Our DFT code, r²SCAN single point (8 atoms, 75 k-points): 10 s on 4 vCPUs (AMD EPYC).", "Our DFT code, HSE06 single point (8 atoms, 75 k-points): 33 s on 16 vCPUs (AMD EPYC).", "Our DFT code, r²SCAN single point with band energies (8 atoms, 5×5×5 k-mesh, bands at 4 k-points): 12 s on 4 vCPUs (AMD EPYC).", "Our DFT code, r²SCAN DFPT Γ-point phonons, permittivity and Born charges with their ground state (8 atoms, 200 k-points, further k-points of its own for the field's response): 70 s on 16 vCPUs (AMD EPYC).", "pydefect, finite-size charge corrections, 6 runs: 2 s each on 4 vCPUs, summing to 12 s.", "Our DFT code, DD-RSH-CAM single point of the perfect supercell for the step to the valence-band top (48 atoms, 1 k-point): 17 s on 16 vCPUs (Intel Xeon).", "Our DFT code, DD-RSH-CAM single point with band edges for the step to the valence-band top (8 atoms, 125 k-points): 23 s on 16 vCPUs (Intel Xeon).", "Its runs, timed or not, include those on the perfect crystal, and the semilocal search for the defect's structures."]}}